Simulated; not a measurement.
{"step": "Ti(N(CH3)2)* → Ti(CH3NCH2)* + H*", "face": "γ-TiAl(110)", "about": "Part of a network of reactions for the thermal atomic layer deposition of TiAl on itself. The slab was cut from the crystal at rev-vdW-DF2's lattice (a = 2.808, c = 4.064 Å), and is 8.4 Å thick, with its lowest 57% of atoms held and Al outermost. Its indices are those of the usual four-atom cell, whose a is √2 times that one. In rev-vdW-DF2 it had the lowest surface energy, by only 1 to 3%, of 8 endings of 5 low-index faces that aren't polar, each in its smallest cell, at chemical potentials midway between those of the film's equilibria with its two neighbouring solids. In rev-vdW-DF2's tests of this slab with Cl, CO and an adatom, a finer k-mesh than the energies' moved an energy of adsorption by up to 0.02 eV (1.3%), a wider cell (where the site was the same) by 0.02 eV (1.4%), and more held layers by 0.09 eV (6.0%), where the percentages are of those energies' mean size. The film is taken to be this form of the crystal, though it may grow in another, or be amorphous. The clean slab has no moment in rev-vdW-DF2, but r²SCAN+rVV10 has a magnetic state that is 5 meV an atom lower, which isn't used.", "method": "Plane-wave PAW DFT in our DFT code. rev-vdW-DF2 made the structures and vibrations, from starts that learned potentials proposed, and r²SCAN+rVV10, optB88-vdW and RPBE are single points on those structures. optB88-vdW is close kin to rev-vdW-DF2, so their agreement shows little, and RPBE has no dispersion, so it binds large fragments too weakly. A star marks what is adsorbed. Each fragment is alone in its cell on a clean face, where a film that grows is crowded and rough. Energies are electronic, with no zero-point energy unless they say so. The slab is Al48Ti36, with its lowest 48 atoms held, in a cell of 1.37 nm² by 27.5 Å, with a dipole correction. Its k-mesh is 2×2 shifted for structures and 3×3 for energies, which are extrapolated from a Gaussian smearing of 0.2 eV. Each energy had a search for lower electronic states. rev-vdW-DF2's also tested for a magnet, and the other methods have spin only where it found one. Wavenumbers are with the slab held still, so by the reduced mass the stretch of a bond to one of its atoms is too low, by up to about half where that atom is much the lighter. Reactants and products are each at their lowest found, and apart, from runs that aren't among those timed here. Atoms count as bonded within 1.22 times the sum of their covalent radii plus 0.1 Å, and hollows of different stacking aren't told apart.", "search": "The learned potential PET-MAD began 18 scans and 40 guesses with the bonds half made, and refined the lowest, which it also tried at 24 other places. Another learned potential climbed from 32 copies of the lowest tops. DFT tried 2 of the lowest paths, and a lower one may exist. Moves between sites and conformers are taken to be faster than the step. One calculator jumped between all these structures, which is the likely cause of any warning on its trajectory's energy.", "known_errors": ["Against 15 barriers of small molecules on Ru, Rh, Ir and NiAl, derived from measurements (three are those of functionals that match molecular beams, one of them RPBE), the mean absolute error was 0.41 eV (46% of the mean size) in rev-vdW-DF2, 0.50 (55%) in r²SCAN+rVV10, 0.35 (39%) in optB88-vdW and 0.16 (18%) in RPBE. On average rev-vdW-DF2 put the 7 from the gas 0.56 eV (77%) too low, the 5 splittings on the surface 0.29 eV (31%) too low and the 3 recombinations 0.28 eV (22%) too high. In rev-vdW-DF2, 29 differences between them of over 0.2 eV (0.87 on average) were 58% off, and 86% had the right sign. So rev-vdW-DF2 missed our pass mark (0.2 eV and 25%, with differences under 50% off and 85% right in sign). RPBE met it. Trends between faces are barely tested. No measured case had a halogen, a precursor or a large ligand, or was on Mo or a silicide.", "In all 26 whole reactions that were checked against tabulated enthalpies (of metal halides, carbonyls and RuO₄), all four methods put the way from the gaseous precursor to the film too far uphill, by a mean 1.6 to 1.9 eV a molecule (47% to 57% of the mean size). Their spread doesn't show this error, and how it's shared among the steps is unknown.", "A random 162 steps were searched again on PET-MAD alone, about three times as hard and from another seed. In rev-vdW-DF2 its top was over 0.1 eV lower (about 14% of a typical barrier) in 24, and that much higher in 11. Only 10 of the lower ones were converged saddles that lead to the products, and those were at most 0.5 eV lower.", "As a test of the program alone, VASP made r²SCAN+rVV10 single points on the same structures for 1099 steps of smaller fragments without spin. Its barriers differed from our DFT code's by a mean 0.004 eV (0.6% of their mean size), and by at most 0.03."], "outcome": "The top is a saddle that was converged on DFT's forces, with a negative curvature along its mode. DFT relaxations from its two sides gave the structures before and after it. Those could stop at 0.05 eV/Å, so either may be a shelf and no true minimum.", "top_above_the_reactants_eV": {"rev-vdW-DF2": 0.54, "r²SCAN+rVV10": 0.56, "optB88-vdW": 0.58, "RPBE": 0.64, "range": "0.10 eV, 17% of their mean size (0.04 eV without RPBE)"}, "reaction_energy_eV": {"rev-vdW-DF2": -0.36, "r²SCAN+rVV10": -0.4, "optB88-vdW": -0.33, "RPBE": -0.16, "range": "0.24 eV, 77% of their mean size (0.07 eV without RPBE)", "signs": "agree"}, "rates": {"about": "By transition-state theory, at kT/h over the highest in free energy of the top and the two sides, with no tunnelling, diffusion or count of equivalent paths. Where two fragments meet, a constant is per site, and is to be multiplied by both coverages. The adsorbate's atoms vibrate harmonically on a rigid slab, with imaginary modes and those under 50 cm⁻¹ raised to that, which understates the entropy of what is loosely bound.", "°C": [200, 300, 400], "forward": {"rev-vdW-DF2_zero_point_change_to_the_top_eV": -0.14, "rev-vdW-DF2_prefactor_over_the_top_at_300_°C_per_s": "3.2e+12", "log10_rate_constant_per_s": {"rev-vdW-DF2": [8.2, 9.0, 9.5], "r²SCAN+rVV10": [7.9, 8.8, 9.4], "optB88-vdW": [7.7, 8.6, 9.2], "RPBE": [7.1, 8.1, 8.8], "range": [1.1, 0.9, 0.7], "range_without_RPBE": [0.5, 0.4, 0.3]}}, "backward": {"rev-vdW-DF2_zero_point_change_to_the_top_eV": 0.0, "rev-vdW-DF2_prefactor_over_the_top_at_300_°C_per_s": "1.1e+13", "log10_rate_constant_per_s": {"rev-vdW-DF2": [3.4, 5.1, 6.3], "r²SCAN+rVV10": [2.8, 4.6, 5.9], "optB88-vdW": [3.3, 5.0, 6.3], "RPBE": [4.4, 6.0, 7.0], "range": [1.6, 1.4, 1.1], "range_without_RPBE": [0.6, 0.5, 0.4]}}}, "in_rev-vdW-DF2": {"apart": {"Ti(N(CH3)2)*": "Ti to 4 Al and 1 Ti; N to 1 Al", "Ti(CH3NCH2)*": "Ti to 4 Al and 1 Ti; C to 1 Al; N to 1 Al", "H*": "H to 1 Al and 2 Ti"}, "along_the_path": {"before": {"eV_against_the_top_on_the_structures_mesh": -0.52, "parting_C2–H4_Å": 1.13, "bonded": "Ti to 4 Al and 1 Ti; N to 1 Al"}, "top": {"eV_against_the_top_on_the_structures_mesh": 0.0, "parting_C2–H4_Å": 1.61, "bonded": "Ti to 4 Al and 1 Ti; H to 1 Al; N to 1 Al"}, "after": {"eV_against_the_top_on_the_structures_mesh": -0.33, "parting_C2–H4_Å": 2.47, "bonded": "Ti to 4 Al and 1 Ti; H to 1 Al; N to 1 Al"}}, "at_the_top": {"bonds_to_the_slab_Å": {"Ti1–Ti(s)": [2.53], "Ti1–Al(s)": [2.68, 2.75, 2.8, 2.84], "H4–Al(s)": [2.01], "N6–Al(s)": [1.97]}, "own_bonds_Å": {"Ti1–C2": 2.25, "Ti1–H4": 1.79, "Ti1–N6": 2.12, "C2–N6": 1.41, "N6–C7": 1.47}, "bader_charge_e": -0.4, "bader_charges_e": {"Ti1": 0.85, "C2": 0.17, "N6": -1.38, "C7": 0.32}, "work_function_eV": {"clean": 4.29, "with_it": 3.75}, "d_band_centre_of_the_bonded_atoms_when_clean_eV": 1.13, "largest_move_of_a_slab_atom_Å": 0.21, "wavenumbers_cm-1": "926i 89 103 140 182 189 202 221 253 386 418 492 547 879 917 1048 1074 1094 1195 1205 1389 1416 1424 1446 1588 2891 2938 2945 2989 3015", "structure_Å": "Ti1 0.00 0.00 1.14; C2 0.46 -1.71 2.52; H3 0.22 -1.53 3.58; H4 -0.93 -1.40 1.75; H5 0.34 -2.76 2.22; N6 1.61 -1.06 2.03; C7 2.48 -0.42 3.03; H8 1.91 0.21 3.73; H9 3.01 -1.19 3.62; H10 3.23 0.21 2.52; Ti(s) 0.13 0.01 -1.39; Al(s) 2.17 -1.38 0.17; Al(s) -2.08 -1.34 0.11; Al(s) 2.14 1.46 -0.03; Al(s) -2.12 1.42 -0.01"}}, "doubts": ["Some of these results are doubtful; see the notes after them."], "notes_on_the_results": {"doubts": ["Ti(N(CH3)2)* has a moment, but r²SCAN+rVV10 would make the whole slab a magnet. So that method ran without spin, and its energy includes rev-vdW-DF2's change with spin, of -0.01 eV."]}, "run_times": ["a search for a fragment's poses with the learned potential PET-MAD (94 atoms): 498 s on 16 vCPUs (AMD EPYC).", "a search for a step's saddles with the learned potential PET-MAD (94 atoms): 905 s on 16 vCPUs (Intel Xeon).", "rev-vdW-DF2 search for a saddle and its ends in our DFT code, with the learned potential PET-MAD choosing the steps, 2 runs (94 atoms): 473 to 503 s each on 16 vCPUs (AMD EPYC).", "rev-vdW-DF2 relaxation of a slab in our DFT code (84 atoms): 24 s on 16 vCPUs (AMD EPYC).", "rev-vdW-DF2 single point on a slab in our DFT code, with a search for lower electronic states, 3 runs (84 to 94 atoms): 22 to 1,145 s each on 16 vCPUs (AMD EPYC, Intel Xeon).", "r²SCAN+rVV10 single point on a slab in our DFT code, with a search for lower electronic states, 2 runs (84 to 94 atoms): 122 to 155 s each on 16 vCPUs (AMD EPYC).", "optB88-vdW single point on a slab in our DFT code, with a search for lower electronic states, 2 runs (84 to 94 atoms): 37 to 80 s each on 16 vCPUs (AMD EPYC, Intel Xeon).", "RPBE single point on a slab in our DFT code, with a search for lower electronic states, 2 runs (84 to 94 atoms): 27 to 51 s each on 16 vCPUs (AMD EPYC).", "searches for saddles and their ends with a learned potential, and not DFT (94 atoms): 10 s on one shared H100.", "rev-vdW-DF2 force constants of an adsorbate by finite differences in our DFT code, 2 runs (94 atoms): 438 to 642 s each on 16 vCPUs (AMD EPYC, Intel Xeon)."]}